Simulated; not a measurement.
{"formula": "CsIn3Br8", "space_group": "P-3m1", "property": "spin–orbit splittings at the band edges", "method": {"name": "r²SCAN with spin–orbit coupling", "program": "dft", "known_error": "In our tests on 11 semiconductors with no atom heavier than tellurium, r²SCAN's split-off energies were typically 5% under the measured ones (in Carrier and Wei, arXiv:cond-mat/0403409), while its gaps are usually too narrow, and its spin splittings have had only one test against measurement (Sakano et al., arXiv:1205.3005)."}, "notes": ["The bands, and so the gap, were made self-consistent with spin–orbit coupling, with no atom moved.", "The crystal has an inversion, which with time reversal keeps every level twofold, so no band's spins are split.", "The remaining notes are on the crystal's structure and ground state.", "The gap of a halide in r²SCAN+rVV10 is typically 25 to 35% too narrow, by our tests."], "values": {"r²SCAN_gap_without_the_coupling_eV": 2.26, "r²SCAN_gap_with_the_coupling_eV": 2.24, "valence_top_at": "K", "conduction_bottom_at": "A", "valence_spin_splitting_meV": 0, "valence_spin_splitting_coefficient_α_eV_Å": 0, "conduction_spin_splitting_meV": 0, "conduction_spin_splitting_coefficient_α_eV_Å": 0}, "structure": {"cell": {"a": 7.894, "c": 10.451}, "sites": [["Cs", "1a", 0, 0, 0], ["In", "1b", 0, 0, 0.5], ["In", "2d", "1/3", "2/3", 0.1897], ["Br", "2d", "1/3", "2/3", 0.9504], ["Br", "6i", 0.1613, 0.8387, 0.2781]], "relaxed_in": "r²SCAN+rVV10", "starting_structure": "a calculated one from the Alexandria database"}, "ground_state": {"method": "r²SCAN+rVV10", "program": "dft", "energy_above_hull_meV_per_atom": 106, "magnetic_order": "none"}, "notes_on_the_results": {"notes": ["Without the coupling, neither edge is a threefold level that lies clear of the other bands, so no split-off energy is given."]}, "run_times": {"this_property": ["r²SCAN single point, 2 runs (12 atoms): 11 s (18 k-points) and 19 s (100 k-points) on 4 vCPUs (Intel Xeon).", "r²SCAN single point with band energies, 2 runs (12 atoms, 18 k-points): 14 s (bands at 8 k-points) and 19 s (bands at 30 k-points) on 4 vCPUs (Intel Xeon).", "r²SCAN+SOC single point with band energies (12 atoms, 18 k-points, with a search for the band edges over many further k-points): 11 s on 16 vCPUs (Intel Xeon).", "Together these used 7.1 vCPU-minutes."]}}